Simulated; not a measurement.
{"formula": "Y2Ni2Si3", "space_group": "Cmcm", "property": "relaxed structure and formation energy", "method": {"name": "r²SCAN", "program": "dft", "known_error": "On alloys and other crystals with few anions or none in our tests, it missed measured formation enthalpies by 0.05 eV per atom and volumes by 1.5% on average. Its competing phases and elements may have used any of our builds. Put on one zero, their energies agreed within 0.13 meV per atom in nine of ten, but about one magnetic run in fifty ended in another state."}, "notes": ["A learned potential took the relaxation's first steps, and DFT finished it. No distortion of lower symmetry was looked for, except any that an order of spins or orbitals brings, so the crystal may be unstable against one.", "The hull is built from a list of measured and predicted phases of these elements, in the same method. Most of those were relaxed by a learned potential and then loosely by DFT, which in a few left the potential's cell as it was.", "In our tests the cohesive energies of 22 transition metals missed by 0.4 eV per atom on average, and a compound carries its elements' errors in proportion.", "The states at the Fermi level are averaged over about 0.1 eV.", "A label such as Y1 counts that element's sites, in the structure's order.", "The formation energy is relative to hcp Y (ferromagnetic in r²SCAN, unlike the real metal; the moments lower that metal by about 40 meV per Y atom), ferromagnetic fcc Ni and diamond Si.", "Our list of phases has no other structure of this formula, so none was compared."], "values": {"formation_energy_eV_per_atom": -0.808, "energy_above_hull_meV_per_atom": 77, "cohesive_energy_eV_per_atom": 5.32, "band_gap_eV": 0.0, "states_at_fermi_level_per_eV_per_atom": 0.45, "unenhanced_sommerfeld_coefficient_mJ_per_K2_per_mol_of_atoms": 1.06, "density_g_per_cm3": 5.47, "volume_Å3_per_atom": 16.45, "magnetic_order": "none", "dimensions_of_bonding": 3, "is_polar": false, "nearest_neighbours_Å": {"Si–Si": 2.37, "Ni–Si": 2.39, "Y–Ni": 2.83, "Y–Si": 2.87}, "neighbours": {"Y1": "9 Si (4 at 2.92, 1 at 2.94 and 4 at 3.11 Å), 4 Ni at 3.44 Å and 1 Y at 3.63 Å", "Y2": "6 Ni (2 at 2.83 and 4 at 2.93 Å), 6 Si at 2.87 Å and 1 Y at 3.63 Å [2 more Si at 3.48 Å]", "Ni": "4 Si (1 at 2.39, 1 at 2.44 and 2 at 2.46 Å), 3 Ni (1 at 2.57 and 2 at 2.86 Å) and 3 Y (1 at 2.83 and 2 at 2.93 Å)", "Si1": "6 Ni (2 at 2.44 and 4 at 2.46 Å) and 3 Y (2 at 2.87 and 1 at 2.94 Å) [2 more Y at 3.48 Å]", "Si2": "2 Si at 2.37 and 2.41 Å, 1 Ni at 2.39 Å and 6 Y (2 at 2.87, 2 at 2.92 and 2 at 3.11 Å)"}, "lowest_mixture_of_other_formulas": [{"formula": "YNi2Si2", "space_group": "I4/mmm", "share_of_atoms": 0.536, "formation_energy_eV_per_atom": -0.873, "structure_is_from": "the Materials Project"}, {"formula": "Y3NiSi3", "space_group": "C2/m", "share_of_atoms": 0.25, "formation_energy_eV_per_atom": -0.897, "structure_is_from": "our own calculations"}, {"formula": "Y2NiSi3", "space_group": "P6/mmm", "share_of_atoms": 0.214, "formation_energy_eV_per_atom": -0.901, "structure_is_by_analogy": true}], "energy_above_that_mixture_meV_per_atom": 77}, "structure": {"cell": {"a": 4.073, "b": 17.201, "c": 6.574}, "sites": [["Y", "4c", 0, 0.0529, 0.25], ["Y", "4c", 0, 0.8417, 0.25], ["Ni", "8f", 0, 0.3046, 0.5545], ["Si", "4c", 0, 0.2239, 0.25], ["Si", "8f", 0, 0.4359, 0.0668]], "relaxed_in": "r²SCAN", "before_relaxation": {"source": "a calculated one from the Alexandria database", "space_group": "Cmcm", "cell": {"a": 4.086, "b": 17.295, "c": 6.602}, "sites": [["Y", "4c", 0, 0.0529, 0.25], ["Y", "4c", 0, 0.842, 0.25], ["Ni", "8f", 0, 0.3056, 0.5544], ["Si", "4c", 0, 0.2236, 0.25], ["Si", "8f", 0, 0.4361, 0.0667]]}}, "notes_on_the_results": {"notes": ["No lower state came from starting with parallel or opposed spins."]}, "run_times": {"relaxation_and_ground_state": ["The learned potential PET-OMat, first guess at the structure, which DFT may not use (14 atoms): 9 s on 4 vCPUs (AMD EPYC).", "r²SCAN single point, 4 runs (14 atoms): from 14 s (162 k-points, light settings) to 20 s (48 k-points, spin-polarised) on 4 vCPUs (AMD EPYC), summing to 65 s.", "r²SCAN single point, 9 runs: from 9 s (14 atoms, 162 k-points, spin-polarised, light settings) to 24 s (28 atoms, 72 k-points, spin-polarised, light settings) on 16 vCPUs (AMD EPYC), summing to 2.1 min.", "r²SCAN relaxation (14 atoms, 162 k-points, 5 steps): 12 s on 16 vCPUs (AMD EPYC).", "r²SCAN single point with band energies (14 atoms, 200 k-points, bands at 186 k-points): 17 s on 16 vCPUs (AMD EPYC).", "Together these used 46 vCPU-minutes."]}}